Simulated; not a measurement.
{"formula": "Y2Fe15Al2", "space_group": "R-3m", "property": "plasma frequency and Fermi velocity", "method": {"name": "r²SCAN", "program": "The DFT code and BoltzTraP2 26.3.1", "known_error": "In our tests on 28 metals, its plasma frequencies missed the measured ones by 13% in the median and were mostly too high, most of all in the magnets Fe and FeSn, at 1.7 and 2.6 times the measured."}, "notes": ["BoltzTraP2 interpolated the bands from 1794 irreducible k-points. The sums over the Fermi surface are at 300 K, without spin–orbit coupling. The plasma frequency is Drude's, unscreened. All electrons are taken to have one mean free path λ, which isn't calculated. Correlations that make electrons heavier are left out.", "These are the figures of the magnetic order that is given, and can change much with that order.", "The remaining notes are on the crystal's structure and ground state.", "r²SCAN puts the magnetic metals Cr, Fe and Co too low in energy beside many of their compounds, so one that has been made can seem unstable, most of all where that element is among its competing phases.", "r²SCAN can give a metal moments that are too large, or that the real one lacks, and can choose the wrong order."], "structure": {"cell": {"a": 8.589, "c": 12.495}, "sites": [["Y", "6c", 0, 0, 0.3474], ["Fe", "9d", 0.5, 0, 0.5], ["Fe", "18f", 0.2955, 0, 0], ["Fe", "18h", 0.1667, 0.8333, 0.4902], ["Al", "6c", 0, 0, 0.1035]], "relaxed_in": "r²SCAN", "starting_structure": "a calculated one from the Alexandria database"}, "values": {"plasma_frequency_eV": 3.25, "rms_fermi_velocity_1e5_m_per_s": 3.05, "resistivity_times_mean_free_path_1e-16_ohm_m2": 18.1, "lowest_plasma_frequency_eV": 3.12, "highest_plasma_frequency_eV": 3.49, "resistivity_times_mean_free_path_along_best_axis_1e-16_ohm_m2": 17.3, "resistivity_times_mean_free_path_along_worst_axis_1e-16_ohm_m2": 18.5, "spin_polarisation_of_current_percent": 67}, "ground_state": {"method": "r²SCAN", "program": "dft", "energy_above_hull_meV_per_atom": 60, "magnetic_order": "ferromagnetic"}, "notes_on_the_results": {"notes": ["The plasma frequency is 3.12 eV in the ab plane and 3.49 along c, with a root mean square of 3.25.", "The resistivity times λ is 18.5 × 10⁻¹⁶ Ω m² in the ab plane and 17.3 along c, with a harmonic mean of 18.1.", "The mean plasma frequency is 2.96 eV for the majority spin and 1.33 eV for the minority spin, which add in squares. In these sums the two spins have 0.19 and 0.42 states per eV and atom, with root-mean-square velocities of 5.00 and 1.50 × 10⁵ m/s. With one relaxation time, the current's spin polarisation is 67%, in favour of the majority spin."]}, "run_times": {"this_property": ["r²SCAN single point with band energies, 23 runs (19 atoms, 400 k-points, spin-polarised): from 31 s (bands at 44 k-points) to 88 s (bands at 224 k-points) on 16 vCPUs (AMD EPYC), summing to 22 min.", "BoltzTraP2, band interpolation and Boltzmann transport, 5 runs (19 atoms): from 6 s (16 bands, 44 irreducible k-points) to 31 s (19 bands, 1,794 irreducible k-points) on 4 vCPUs (AMD EPYC), summing to 62 s.", "Together these used 6.0 vCPU-hours."]}}